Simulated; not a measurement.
{"formula": "Ti4Ni3Rh2", "space_group": "C2/m", "property": "Bader charges", "method": {"name": "r²SCAN, with Bader's analysis of the density", "program": "our DFT code", "known_error": "In our tests on over 100 crystals, our DFT code's and VASP's mean charges of an element differed by 0.01 e in the median, and by about 0.3 e at most, in perchlorates, where our DFT code's match a calculation with all the electrons."}, "notes": ["Sites are numbered by element in the order of the structure's list, and are given only where an element's atoms differ by 0.05 e or more.", "A Bader charge is not an oxidation state: in a salt it's usually smaller, and in an alloy it also counts how the atoms share the space.", "Our own script averages the atoms' charges, and gives any maximum of the density on a bond between two like atoms of a non-metal or metalloid to those atoms.", "Electrons between the atoms, as in an electride, count as an atom's unless the density has a maximum there."], "caution": "The crystal's structure or ground state is in some doubt; see the notes after the results.", "structure": {"cell": {"a": 8.081, "b": 3.847, "c": 8.059, "beta": 102.64}, "sites": [["Ti", "4i", 0.0354, 0, 0.3438], ["Ti", "4i", 0.3399, 0, 0.1162], ["Ni", "2a", 0, 0, 0], ["Ni", "4i", 0.3425, 0, 0.4455], ["Rh", "4i", 0.3184, 0, 0.7798]], "relaxed_in": "r²SCAN", "starting_structure": "a calculated one from the Alexandria database"}, "values": {"mean_charges_e": {"Ti": 1.34, "Ni": -0.83, "Rh": -1.44}, "charges_of_unlike_sites_e": {"Ni1": -0.95, "Ni2": -0.77}, "mean_basin_volumes_Å3": {"Ti": 9.8, "Ni": 14.6, "Rh": 19.6}}, "ground_state": {"method": "r²SCAN", "program": "our DFT code", "energy_above_hull_meV_per_atom": 95, "magnetic_order": "ferromagnetic", "kind_of_order_is_decided_in_this_method": false}, "notes_on_the_results": {"notes": ["The remaining notes are on the crystal's structure and ground state.", "The magnetic order is undecided, since the lowest states are too close to rank with confidence. DFT often gives a metal weak moments that the real one lacks, so this one's may not be real."]}, "run_times": {"this_property": ["Our DFT code, r²SCAN single point with Bader charges (9 atoms, 784 k-points, spin-polarised): 61 s on 16 vCPUs (AMD EPYC)."]}}